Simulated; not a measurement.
{"formula": "SrZrO3", "space_group": "Pnma", "property": "point defect", "of": {"defect": "Li on Sr's site"}, "method": {"name": "HSE06 supercell at one k-point, with the atoms relaxed from where r²SCAN left them after a search in PBEsol, and corrected for its size, with r²SCAN's changes of energy in a larger supercell of 200 atoms", "program": "VASP 6.6.1, with our DFT code for the band gap and the permittivities, and pydefect 0.10.1 for the correction", "known_error": "Only two deep acceptors' levels were checked, which were 0.06 and 0.13 eV deeper than measured; it binds localised holes less deeply than our study in r²SCAN, by up to 2 eV in the widest gaps; those tests had no larger supercell and no relaxation in the hybrid."}, "notes": ["Charges from +3 to −1 were calculated, in a supercell of 80 atoms whose images lie 11.6 Å apart. There, at one mean-value k-point, away from Γ, VASP relaxed 37 defect structures with PBEsol, and then, with r²SCAN, the best at each charge that the defect held. A relaxation stops, often at its first step in the second functional, once it is predicted to gain under 4 meV more in the first or 8 meV in the second, and that gain is counted. One that runs out of steps may have up to 50 meV left. The size correction (after Kumagai and Oba) uses a static permittivity of 33 to 38 by axis.", "This Li has no valence electron left to give once the defect's charge is −1, so at +1 the further holes are on the host's atoms. Only the nearest neighbours are listed, so longer bonds may be left out.", "The remaining notes are on the crystal's structure and ground state.", "The gap in r²SCAN is typically 20 to 30% too narrow, by our tests."], "caution": "Some of these results are doubtful; see the notes after them.", "structure": {"cell": {"a": 5.839, "b": 8.209, "c": 5.794}, "sites": [["Sr", "4c", 0.0303, 0.25, 0.4933], ["Zr", "4a", 0, 0, 0], ["O", "4c", 0.4814, 0.25, 0.5744], ["O", "8d", 0.2147, 0.5393, 0.7145]], "relaxed_in": "r²SCAN", "starting_structure": "a measured one from the Crystallography Open Database"}, "values": {"host_band_gap_eV": 5.31, "stable_charges": [2, 1, -1], "transition_levels": [{"charges": "+2/+1", "above_valence_band_eV": 0.74, "below_conduction_band_eV": 4.57}, {"charges": "+1/-1", "above_valence_band_eV": 0.83, "below_conduction_band_eV": 4.49}]}, "ground_state": {"method": "r²SCAN", "program": "our DFT code", "energy_above_hull_meV_per_atom": 0, "magnetic_order": "none"}, "notes_on_the_results": {"notes": ["VASP then relaxed the perfect cell and four of the defect's structures in HSE06, on the same lattice. The perfect cell's atoms moved by up to 0.01 Å, which gained 0.02 eV, and the defect's structures were given the same moves beforehand. The valence-band top is the perfect cell's highest level, moved by r²SCAN's step from its k-point to the true top, and the gap of 5.3 eV is HSE06's by our DFT code.", "With r²SCAN, VASP also relaxed the states that are stable or nearly so in a larger supercell, of 200 atoms whose images lie 15.4 Å apart, and corrected them likewise. That changed their energies by +0.02 eV at +1, +0.01 eV at 0 and +0.01 eV at −1. HSE06 wasn't run in that cell, and its energies at those charges are given the same changes.", "As the Fermi level rises through the gap, the defect's charge goes from +2 to +1, then −1. (+2/+1) lies 0.74 eV above the valence-band top and 4.57 eV below the conduction-band bottom. (+1/−1) lies 0.83 eV above the valence-band top and 4.49 eV below the conduction-band bottom. It takes more than one electron at once (negative U), and there the charge 0 lies 0.19 eV higher.", "Counting from the valence-band top, the study from r²SCAN's energies, in the same gap, has (+1/0) unsettled at 0.64 eV; (0/−1) at 0.85 eV. That study's energy at a charge of 0 isn't plain r²SCAN's, whose self-interaction tends to spread a carrier. The trapped hole's energy is taken from its orbital, as calculated in the same structure without that carrier.", "At a charge of −1, it has 4 O at 2.02 to 2.63 Å, where Sr had 8 O at 2.53 to 2.91 Å (of which 5 O are now 3.56 to 3.89 Å away), and lies 1.0 Å off the site. At a charge of +1, it has 4 O at 2.00 to 2.98 Å, where Sr had 8 O at 2.53 to 2.91 Å (of which 4 O are now 3.25 to 3.73 Å away), and lies 0.8 Å off the site, and one O atom has moved 1.4 Å off its site, and two O have formed a bond of 1.50 Å. At a charge of +2, with one unpaired electron and 93% of the atoms' spin on two O, it has 4 O at 1.94 to 2.32 Å, where Sr had 8 O at 2.53 to 2.91 Å (of which 5 O are now 3.13 to 3.90 Å away), and lies 1.0 Å off the site, and one O atom has moved 1.5 Å off its site, and two O have formed a bond of 1.33 Å.", "The defect's own relaxation in HSE06 gained 0.53 eV at +2, 0.02 eV at +1, 0.02 eV at 0 and 0.01 eV at −1. With self-interaction taken out, the study in r²SCAN traps a hole 0.85 eV from the valence-band top, at a charge of 0. Methods can differ by half an eV or more on such a carrier, even on one structure.", "The following capture's numbers are only for information, and aren't settled, since one of its two states isn't counted as stable. At a charge of 0 the defect can capture an electron from the conduction-band bottom, which frees 4.68 eV. The atoms then move, by 3.3 amu^½ Å in mass-weighted distance, and give 1.34 eV to phonons, so the emission peaks at 3.34 eV. Of that relaxation, 0.36 eV is the correction for the cell's size, mostly for the ions' polarisation beyond it. The motion and its forces are only those within the cell. By the forces that set off that motion, the phonons' mean energy is 52 meV, and so the Huang–Rhys factor is 26. That makes the band 0.62 eV wide at half its height in the cold, and 0.71 eV at 300 K. The two states' parabolas cross 2.1 eV up, which is the classical barrier to capture without light. Any error in HSE06's gap passes into these energies. This capture is at the level (0/−1), 0.63 eV above the valence-band top and 4.68 eV below the conduction-band bottom. That isn't among the levels above, since the state at a charge of 0 misses being stable by 0.19 eV where it comes nearest. In that state, with one unpaired electron and 73% of the atoms' spin on one O, it has 3 O at 1.95 to 2.08 Å, where Sr had 8 O at 2.53 to 2.91 Å (of which 6 O are now 2.94 to 3.97 Å away), and lies 1.1 Å off the site.", "HSE06 often makes so wide a gap too narrow, by a few tenths of an eV or, in the widest, by over 2 eV, so levels may lie further from one edge or both than is given, and one just inside the true gap may be missed."]}, "run_times": {"this_property": ["Our DFT code, r²SCAN single point (20 atoms, 36 k-points): 6 s on 4 vCPUs (Intel Xeon 6975P-C).", "Our DFT code, HSE06 single point with band energies (20 atoms, 24 k-points, bands at 7 k-points): 3.4 min on 16 vCPUs (Intel Xeon).", "Our DFT code, r²SCAN single point with band energies (20 atoms, 64 k-points, bands at 4 k-points): 8 s on 4 vCPUs (AMD EPYC 9R45).", "Our DFT code, r²SCAN DFPT Γ-point phonons, permittivity and Born charges with their ground state (20 atoms, 36 k-points, further k-points of its own for the field's response): 36 s on 16 vCPUs (Intel Xeon).", "pydefect, finite-size charge corrections, 59 runs: 2 to 3 s each on 4 vCPUs, summing to 2.3 min.", "Its runs, timed or not, include those on the perfect crystal, and the semilocal search for the defect's structures."]}}